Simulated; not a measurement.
{"formula": "Mg3Ir4Sn", "space_group": "Pmmm", "property": "relaxed structure and formation energy", "method": {"name": "r²SCAN", "program": "our DFT code", "known_error": "On alloys and other crystals with few anions or none in our tests, it missed measured formation enthalpies by 0.05 eV per atom and volumes by 1.5% on average. Its competing phases and elements may have used one too. Put on one zero, their energies agreed within 0.13 meV per atom in nine of ten, but about one magnetic run in fifty ended in another state."}, "notes": ["A learned potential took the relaxation's first steps, and DFT finished it. No distortion of lower symmetry was looked for, except any that an order of spins or orbitals brings, so the crystal may be unstable against one.", "The values with spin–orbit coupling rest on a further run, with no atom moved. All the others leave it out. In our tests on six compounds, our DFT code and VASP differed by 0.01 eV per atom on average in the coupling's effect on the formation energy.", "The hull is built from a list of measured and predicted phases of these elements, in the same method. Most of those were relaxed by a learned potential and then loosely by DFT, which in a few left the potential's cell as it was.", "In our tests the cohesive energies of 22 transition metals missed by 0.4 eV per atom on average, and a compound carries its elements' errors in proportion.", "The states at the Fermi level are averaged over about 0.1 eV.", "A label such as Mg1 counts that element's sites, in the structure's order.", "The formation energy is relative to hcp Mg, fcc Ir and grey Sn.", "Our list of phases has no other structure of this formula, so none was compared.", "r²SCAN puts grey tin, the reference for Sn, about 0.1 eV per atom too far below white tin, the metal (against the real difference in Mehl et al., arXiv:2010.07168). So a metal's formation energy can be about 0.1 eV too high for each Sn atom, as our fit to measured intermetallics also finds, with a wide scatter. That changes its energy above the hull only where elemental Sn is a competing phase."], "values": {"formation_energy_eV_per_atom": -0.372, "energy_above_hull_meV_per_atom": 49, "cohesive_energy_eV_per_atom": 4.98, "band_gap_eV": 0.0, "states_at_fermi_level_per_eV_per_atom": 0.28, "unenhanced_sommerfeld_coefficient_mJ_per_K2_per_mol_of_atoms": 0.65, "density_g_per_cm3": 13.08, "volume_Å3_per_atom": 15.25, "magnetic_order": "none", "formation_energy_with_spin_orbit_eV_per_atom": -0.343, "band_gap_with_spin_orbit_eV": 0.0, "states_at_fermi_level_with_spin_orbit_per_eV_per_atom": 0.31, "dimensions_of_bonding": 3, "is_polar": false, "nearest_neighbours_Å": {"Mg–Ir": 2.65, "Ir–Sn": 2.7}, "neighbours": {"Mg1": "8 Ir at 2.71 Å and 6 Mg (4 at 3.07 and 2 at 3.14 Å)", "Mg2": "8 Ir (2 at 2.65, 4 at 2.71 and 2 at 2.76 Å), 4 Mg (2 at 3.07 and 2 at 3.14 Å) and 2 Sn at 3.16 Å", "Ir1": "8 Mg (4 at 2.65 and 4 at 2.71 Å) and 6 Ir (4 at 3.12 and 2 at 3.14 Å)", "Ir2": "4 Sn at 2.71 Å, 4 Mg at 2.76 Å and 6 Ir (4 at 3.11 and 2 at 3.14 Å)", "Ir3": "2 Sn at 2.70 Å, 6 Mg at 2.71 Å and 6 Ir (2 at 3.11, 2 at 3.12 and 2 at 3.14 Å)", "Sn": "8 Ir (4 at 2.70 and 4 at 2.71 Å), 2 Sn at 3.14 Å and 4 Mg at 3.16 Å"}, "lowest_mixture_of_other_formulas": [{"formula": "Mg2Ir3Sn", "space_group": "P-3m1", "share_of_atoms": 0.75, "formation_energy_eV_per_atom": -0.427, "structure_is_by_analogy": true}, {"formula": "MgIr", "space_group": "Cmce", "share_of_atoms": 0.25, "formation_energy_eV_per_atom": -0.401, "structure_is_from": "the Materials Project"}], "energy_above_that_mixture_meV_per_atom": 49}, "structure": {"cell": {"a": 3.139, "b": 4.413, "c": 8.806}, "sites": [["Mg", "1a", 0, 0, 0], ["Mg", "2r", 0, 0.5, 0.2424], ["Ir", "1f", 0.5, 0.5, 0], ["Ir", "1h", 0.5, 0.5, 0.5], ["Ir", "2s", 0.5, 0, 0.251], ["Sn", "1c", 0, 0, 0.5]], "relaxed_in": "r²SCAN", "before_relaxation": {"source": "a calculated one from the Alexandria database", "space_group": "Pmmm", "cell": {"a": 3.194, "b": 4.436, "c": 8.856}, "sites": [["Mg", "1a", 0, 0, 0], ["Mg", "2r", 0, 0.5, 0.2416], ["Ir", "1f", 0.5, 0.5, 0], ["Ir", "1h", 0.5, 0.5, 0.5], ["Ir", "2s", 0.5, 0, 0.2515], ["Sn", "1c", 0, 0, 0.5]]}}, "notes_on_the_results": {"notes": ["The relaxed crystal is itself among the listed phases, one from Alexandria.", "No lower state came from starting with parallel spins."]}, "run_times": {"relaxation_and_ground_state": ["The learned potential PET-MAD, first guess at the structure, which DFT may not use (8 atoms): 16 s on 4 vCPUs (AMD EPYC).", "Our DFT code, r²SCAN single point, 5 runs (8 atoms): from 9 s (252 k-points, light settings) to 23 s (252 k-points, spin-polarised, light settings) on 4 vCPUs (AMD EPYC), summing to 83 s.", "Our DFT code, r²SCAN relaxation, 2 runs (8 atoms): 9 s (288 k-points, 5 steps) and 16 s (704 k-points, 4 steps) on 16 vCPUs (AMD EPYC).", "Our DFT code, r²SCAN single point with band energies (8 atoms, 378 k-points, bands at 318 k-points): 10 s on 16 vCPUs (AMD EPYC).", "Our DFT code, r²SCAN single point with density of states (8 atoms, 180 k-points, 1,440-point k-mesh for the density of states): 11 s on 16 vCPUs (AMD EPYC).", "Our DFT code, r²SCAN+SOC single point with density of states (8 atoms, 180 k-points, 1,440-point k-mesh for the density of states): 46 s on 16 vCPUs (AMD EPYC).", "Together these used 31 vCPU-minutes."]}}